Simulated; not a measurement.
{"formula": "CoNiZnGa", "space_group": "F-43m", "property": "plasma frequency and Fermi velocity", "method": {"name": "r²SCAN", "program": "The DFT code and BoltzTraP2 26.3.1", "known_error": "In our tests on 28 metals, its plasma frequencies missed the measured ones by 13% in the median and were mostly too high, most of all in the magnets Fe and FeSn, at 1.7 and 2.6 times the measured."}, "notes": ["BoltzTraP2 interpolated the bands from 205 irreducible k-points. The sums over the Fermi surface are at 300 K, without spin–orbit coupling, averaged over magnetic domains. The plasma frequency is Drude's, unscreened. All electrons are taken to have one mean free path λ, which isn't calculated. Correlations that make electrons heavier are left out.", "These are the figures of the magnetic order that is given, and can change much with that order.", "The remaining notes are on the crystal's structure and ground state.", "r²SCAN puts the magnetic metals Cr, Fe and Co too low in energy beside many of their compounds, so one that has been made can seem unstable, most of all where that element is among its competing phases.", "r²SCAN can give a metal moments that are too large, or that the real one lacks, and can choose the wrong order."], "structure": {"cell": {"a": 5.734}, "sites": [["Co", "4a", 0, 0, 0], ["Ni", "4b", 0.5, 0.5, 0.5], ["Zn", "4c", 0.25, 0.25, 0.25], ["Ga", "4d", 0.75, 0.75, 0.75]], "relaxed_in": "r²SCAN", "starting_structure": "a calculated one from the Open Quantum Materials Database"}, "values": {"plasma_frequency_eV": 4.89, "rms_fermi_velocity_1e5_m_per_s": 6.27, "resistivity_times_mean_free_path_1e-16_ohm_m2": 13.2}, "ground_state": {"method": "r²SCAN", "program": "dft", "energy_above_hull_meV_per_atom": 8, "magnetic_order": "antiferromagnetic"}, "notes_on_the_results": {"notes": ["On their own k-mesh, these sums have 0.27 states per eV and atom at the Fermi level."]}, "run_times": {"this_property": ["r²SCAN single point with band energies, 3 runs (8 atoms, 864 k-points, spin-polarised): from 16 s (bands at 90 k-points) to 30 s (bands at 320 k-points) on 16 vCPUs (AMD EPYC), summing to 64 s.", "BoltzTraP2, band interpolation and Boltzmann transport, 2 runs (8 atoms, 10 bands): 14 s (90 irreducible k-points) and 14 s (205 irreducible k-points) on 4 vCPUs (AMD EPYC).", "Together these used 19 vCPU-minutes."]}}